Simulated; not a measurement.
{"stack_from_the_bottom_up": "W(110) | one sheet of graphene | W(110)", "subject": "The electrical resistance and the adhesion of a thin crystalline layer between two conductors, as at the floor of a via in a chip's wiring.", "series": ["Conductors on both sides of one sheet of graphene (what changes is the conductor, and with it the match of the lattices)", "W(110) | one sheet of graphene | another conductor (what changes is that conductor, and with it the match of the lattices)", "Liners between two crystals of W(110) (what changes is the liner, which is one sheet, a film of about 1 nm, or a few such films)"], "method": {"structure": "Plane-wave PAW r²SCAN+rVV10 in our DFT code, at 0 K, with a smooth cutoff centred on 450 eV and no spin–orbit coupling. The slab has 102 atoms and 57 Å², with vacuum beyond it and a dipole correction. Its crystals share one plane lattice, at which each bulk was relaxed along the normal. Each lead's outer planes keep that bulk's spacing, and the upper ones move as one block. The rest was relaxed with 16 k-points in the plane and 0.2 eV of Gaussian smearing, without spin.", "search": "The learned potentials PET-MAD-XS and PET-MAD proposed forms, in 360 relaxations and short anneals. Those varied each crystal's translation and twin, and the number of each lead's atoms at its face (by whole formula units), which come from or go to its bulk. 2 of 2 independent searches ended within 0.01 J/m² of PET-MAD's lowest. r²SCAN+rVV10 relaxed 3 forms, and the lowest that kept both leads' crystals whole is given. The faces, their terminations and orientation, and the repeat were chosen, and not searched. The interfaces were kept sharp, so mixing and reaction weren't tried.", "resistance": "Landauer transmission at zero bias between two semi-infinite perfect crystals, from plane-wave PAW DFT in our DFT code, in r²SCAN, PBEsol, LAK (the meta-GGA of Lebeda, Aschebrock and Kümmel) and PBEsol+SOC (with spin–orbit coupling), all on one structure. The junction's potential comes from a slab of 182 atoms, with about 15 Å or more of each crystal, k-points that span 38 Å or more, a Gaussian smearing of 0.1 eV and no search for lower electronic states. Each crystal's potential comes from a bulk run of its own. The plane waves fade out smoothly around 390 eV in r²SCAN, 390 eV in PBEsol, 570 eV in LAK and 390 eV in PBEsol+SOC. The conductance per area, G, is averaged over the electrons' energies at 300 K, with the atoms at rest, and is summed over 98 inequivalent k-points in r²SCAN, on a fixed mesh of 16×12. With G₁ and G₂ the perfect crystals' ballistic conductances, the specific resistance is 1/G − (1/G₁ + 1/G₂)/2, a formula that takes the arriving electrons' directions to be randomised. 1 fΩ m² is 10⁻¹⁵ Ω m².", "adhesion": "The work of adhesion parts two materials. A bare lead is left with a perfect, pure face, for which any atoms come from or go to its bulk, and a film stays on its other side. The stack has the same layers from both ends, so only its upper side was parted. Each half keeps the stack's plane lattice, and was shaken and relaxed by r²SCAN+rVV10, with no search for reconstructions. The energies are single points with 30 k-points and 0.15 eV of smearing, extrapolated to none, each with a search for lower electronic states, which tries other magnetic orders in r²SCAN+rVV10 only. rev-vdW-DF2 and vdW-DF-cx use r²SCAN+rVV10's structures, scaled evenly to their own mean volume of the two leads."}, "checks_and_errors": {"resistance": "This method missed its lab check. On sharp joins of 27 pairs of elemental metals, the main method differed from the resistances measured in cold, mostly sputtered multilayers by a factor of 1.8 on average, with 16 too high, and several off by over threefold. A magnet counted by a quarter of the sum of its two spins' resistances. Without the 4 pairs that mix most in those samples the mean factor was 1.6. Where two pairs' measurements differ by over 75%, it ordered them rightly 83% of the time. Through a layer of h-BN it was many orders of magnitude under the one measurement, whose transferred sheet may not have been in clean contact. We found no usable measurement for a conducting liner, a residue or a compound's join. As a second code, SIESTA with TBtrans repeated 88 of our smaller junctions in PBEsol, on the same structures and by the same formula. Of those, 53 had a liner or residue, and 81 were drawn at random. It gave no result on 2 more. It hadn't finished 2 more. Our DFT code's whole resistance differed from SIESTA's by a median 1.9%, and by at most 17%.", "adhesion": "Works of adhesion missed our lab check, on 12 similar pairs, nearly all with Cu. Clean cells at 0 K differed from the measurements, most of which were made hot, by 99% of their size on average (10 too high).", "our_tests_of_these_stacks": "In 12 stacks, longer leads with refined k-points moved the resistance by under 4%, but by 9% through graphene. In eight, denser k-points moved the work by under 1%. Relaxing 4 Å more of each lead moved the work by up to 3%, and the resistance by up to 4% in six joins and by 5, 9 and 21% through three crystalline films. In 11 such stacks drawn at random, a search of twice the effort from another seed found a form over 0.01 J/m² lower once, by 0.08 J/m². The match matters more: Mo(001) | TiN(001) | Mo(001) had about three times the resistance and twice the adhesion with Mo[100] along TiN[110], atom for atom, as with their cube axes aligned, at 8:9 cells.", "limits": "The film has no vacancies or grain boundaries, and its atoms are at rest, so it lacks a real film's own resistivity, and its resistance needn't rise with its thickness. A real liner is often amorphous, off its formula or oxidised. A small repeat has no widely spaced misfit dislocations, and fixes the crystals' orientation and strain."}, "layers_in_r²SCAN+rVV10": {"lower W": {"crystal": "bcc", "surface_cells": 8, "principal_strains_in_the_plane_percent": [2.0, -1.2], "strain_along_the_normal_percent": -0.3}, "graphene": {"crystal": "graphene", "surface_cells": 11, "principal_strains_in_the_plane_percent": [1.2, -2.0], "height_from_its_lowest_atom_to_its_highest_A": 1.13, "mean_and_largest_distance_of_an_atom_from_its_crystal's_site_A": [0.36, 0.57], "least_angle_between_its_closest_rows_(zigzag_in_the_sheet)_and_those_of_the_crystal_below_deg": 11}, "upper W": {"crystal": "bcc", "surface_cells": 8, "principal_strains_in_the_plane_percent": [2.0, -1.2], "strain_along_the_normal_percent": -0.3, "least_angle_between_its_closest_rows_(zigzag_in_the_sheet)_and_those_of_the_crystal_below_deg": 11}, "atoms_added_to_the_lower_and_the_upper_lead's_perfect_face": [0, 0]}, "resistance": {"by_method": {"r²SCAN": {"specific_resistance_fOhm_m2": 2.94, "conductance_per_fOhm_m2": 0.2397, "perfect_crystal's_ballistic_conductance_per_fOhm_m2": 0.813, "percent_of_channels_reflected": 70.5, "change_in_the_resistance_on_every_other_k_point_percent": 0.8}, "PBEsol": {"specific_resistance_fOhm_m2": 2.51, "conductance_per_fOhm_m2": 0.2763, "perfect_crystal's_ballistic_conductance_per_fOhm_m2": 0.899, "percent_of_channels_reflected": 69.3, "change_in_the_resistance_on_every_other_k_point_percent": 0.7}, "LAK": {"specific_resistance_fOhm_m2": 3.38, "conductance_per_fOhm_m2": 0.2087, "perfect_crystal's_ballistic_conductance_per_fOhm_m2": 0.709, "percent_of_channels_reflected": 70.5, "change_in_the_resistance_on_every_other_k_point_percent": 0.5}, "PBEsol+SOC": {"specific_resistance_fOhm_m2": 3.0, "conductance_per_fOhm_m2": 0.232, "perfect_crystal's_ballistic_conductance_per_fOhm_m2": 0.761, "percent_of_channels_reflected": 69.5, "change_in_the_resistance_on_every_other_k_point_percent": 1.5}}, "range_across_methods_as_percent_of_their_mean": 29.6, "what_it_adds_to_a_via_of_10_by_10_nm_in_r²SCAN_ohm": 29.4}, "adhesion": {"graphene | upper W": {"work_of_adhesion_J_m2": {"r²SCAN+rVV10": 1.39, "rev-vdW-DF2": 1.21, "vdW-DF-cx": 1.44}, "work_functions_of_the_parted_faces_in_r²SCAN+rVV10_eV": {"lower half": 3.55, "upper half": 4.92}}}, "other_low_forms": [{"r²SCAN+rVV10_energy_over_the_given_form_J_m2": 0.0, "r²SCAN_specific_resistance_fOhm_m2": 2.67}], "with_copper_for_comparison": {"Cu(111) | one sheet of graphene | Cu(111)": {"specific_resistance_fOhm_m2": {"r²SCAN": 21.9, "PBEsol": 17.9, "LAK": 26.0}, "work_of_adhesion_J_m2": {"r²SCAN+rVV10": 0.52, "rev-vdW-DF2": 0.4, "vdW-DF-cx": 0.48}}}, "bonds_and_charges_in_r²SCAN+rVV10": {"lower W | graphene": {"spacing_of_the_two_first_layers_A": 2.61, "their_ranges_of_heights_A": [0.1, 1.13], "pairs_of_the_two_materials": {"W-C": {"shortest_A": 2.23, "within_2.65_A": {"per_nm2": 17.6, "mean_A": 2.4}}}, "atoms_at_the_interface": {"lower W": {"W": {"atoms": 8, "mean_bader_charge_e": 0.18}}, "graphene": {"C": {"atoms": 22, "mean_bader_charge_e": -0.16}}}}, "graphene | upper W": {"spacing_of_the_two_first_layers_A": 2.61, "their_ranges_of_heights_A": [1.13, 0.1], "pairs_of_the_two_materials": {"C-W": {"shortest_A": 2.23, "within_2.65_A": {"per_nm2": 17.6, "mean_A": 2.4}}}, "atoms_at_the_interface": {"graphene": {"C": {"atoms": 22, "mean_bader_charge_e": -0.16}}, "upper W": {"W": {"atoms": 8, "mean_bader_charge_e": 0.18}}}}, "the leads' deeper relaxed planes": {"lower W": {"W": {"atoms": 16, "mean_bader_charge_e": 0.02}}, "upper W": {"W": {"atoms": 16, "mean_bader_charge_e": 0.02}}}, "net_bader_charge_e_per_nm2": {"lower W": 3.2, "graphene": -6.3, "upper W": 3.2}}, "notes": ["The graphene is buckled or distorted, with its atoms 0.4 Å from its crystal's sites on average, and up to 0.6 Å."], "structure": {"about": "The relaxed slab. Its first 16 atoms and its next 16 are perfect crystal, which the lower and the upper lead continue.", "cell_A": [[6.4087, 0.0, 0.0], [0.232, 8.8901, 0.0], [0.0, 0.0, 36.0]], "atoms_A": [["W", 0.0, 0.0, 8.729], ["W", 1.66, 2.223, 8.729], ["W", 3.32, 4.445, 8.729], ["W", 4.98, 6.668, 8.729], ["W", 1.776, 6.668, 8.729], ["W", 3.204, 0.0, 8.729], ["W", 4.864, 2.223, 8.729], ["W", 0.116, 4.445, 8.729], ["W", 1.602, 0.0, 6.5], ["W", 3.262, 2.223, 6.5], ["W", 4.922, 4.445, 6.5], ["W", 0.174, 6.668, 6.5], ["W", 3.378, 6.668, 6.5], ["W", 4.806, 0.0, 6.5], ["W", 0.058, 2.223, 6.5], ["W", 1.718, 4.445, 6.5], ["W", 5.489, 4.928, 27.236], ["W", 0.741, 7.151, 27.236], ["W", 2.169, 0.483, 27.236], ["W", 3.829, 2.706, 27.236], ["W", 0.625, 2.706, 27.236], ["W", 2.285, 4.928, 27.236], ["W", 3.945, 7.151, 27.236], ["W", 5.373, 0.483, 27.236], ["W", 3.887, 4.928, 29.466], ["W", 5.547, 7.151, 29.466], ["W", 0.567, 0.483, 29.466], ["W", 2.227, 2.706, 29.466], ["W", 5.431, 2.706, 29.466], ["W", 0.683, 4.928, 29.466], ["W", 2.343, 7.151, 29.466], ["W", 3.771, 0.483, 29.466], ["W", 1.574, 0.026, 15.386], ["W", 3.273, 2.216, 15.362], ["W", 4.922, 4.445, 15.344], ["W", 6.558, 6.694, 15.384], ["W", 3.391, 6.689, 15.412], ["W", 4.79, 0.006, 15.324], ["W", 0.08, 2.221, 15.428], ["W", 1.776, 4.445, 15.344], ["W", 3.435, 8.881, 13.2], ["W", 4.857, 2.234, 13.184], ["W", 0.114, 4.436, 13.179], ["W", 1.774, 6.67, 13.191], ["W", 4.973, 6.665, 13.176], ["W", 0.001, 0.009, 13.21], ["W", 1.671, 2.222, 13.183], ["W", 3.32, 4.453, 13.161], ["W", 4.806, 0.001, 10.963], ["W", 0.059, 2.219, 10.961], ["W", 1.717, 4.446, 10.959], ["W", 3.38, 6.67, 10.963], ["W", 0.178, 6.67, 10.966], ["W", 1.601, -0.001, 10.962], ["W", 3.26, 2.22, 10.966], ["W", 4.925, 4.445, 10.955], ["C", 6.526, 6.429, 17.669], ["C", 2.425, 5.596, 17.469], ["C", 4.735, 4.725, 17.593], ["C", 0.646, 3.908, 17.429], ["C", 2.949, 3.14, 18.0], ["C", 5.318, 2.381, 18.338], ["C", 1.145, 1.452, 17.685], ["C", 3.455, 0.731, 18.399], ["C", 6.018, 8.771, 18.549], ["C", 1.902, 7.934, 18.355], ["C", 4.223, 7.145, 18.149], ["C", 6.111, 5.047, 17.416], ["C", 2.033, 4.197, 17.567], ["C", 4.344, 3.476, 18.282], ["C", 0.17, 2.547, 17.628], ["C", 2.538, 1.789, 17.969], ["C", 4.842, 1.02, 18.536], ["C", 0.753, 0.203, 18.373], ["C", 3.295, 8.222, 18.496], ["C", 5.602, 7.389, 18.296], ["C", 1.497, 6.673, 17.815], ["C", 3.818, 5.883, 17.611], ["W", 3.915, 4.901, 20.579], ["W", 5.572, 7.123, 20.581], ["W", 0.567, 0.482, 20.621], ["W", 2.217, 2.711, 20.602], ["W", 5.409, 2.707, 20.538], ["W", 0.699, 4.921, 20.641], ["W", 2.33, 7.128, 20.553], ["W", 3.713, 0.482, 20.621], ["W", 2.286, 4.936, 22.765], ["W", 3.947, 7.147, 22.775], ["W", 5.375, 0.491, 22.786], ["W", 0.632, 2.693, 22.782], ["W", 3.818, 2.705, 22.782], ["W", 5.488, 4.918, 22.755], ["W", 0.748, 7.152, 22.789], ["W", 2.17, 0.474, 22.804], ["W", 0.684, 4.927, 25.003], ["W", 2.341, 7.148, 25.002], ["W", 3.772, 0.481, 25.007], ["W", 5.431, 2.709, 25.004], ["W", 2.229, 2.708, 25.0], ["W", 3.889, 4.929, 25.003], ["W", 5.543, 7.148, 24.999], ["W", 0.564, 0.483, 25.011]]}, "run_times": ["r²SCAN+rVV10 relaxation of a bulk crystal, in our DFT code (1 atoms): 11 s on 16 vCPUs (AMD EPYC).", "r²SCAN+rVV10 relaxation of a bulk crystal, in our DFT code (4 atoms): 7 s on 8 vCPUs (AMD EPYC).", "r²SCAN+rVV10 relaxation of the bulk crystals on their common plane lattice, in our DFT code (4 atoms): 60 s on 16 vCPUs (AMD EPYC).", "search for the stack's forms with the learned potentials PET-MAD-XS and PET-MAD, 2 runs (102 atoms): 696 to 1,045 s each on 16 vCPUs (AMD EPYC).", "r²SCAN+rVV10 relaxation of the stack, in our DFT code, 3 runs (102 atoms): 30 to 36 s each on one H200.", "r²SCAN+rVV10 single point, in our DFT code, 4 runs (40 to 102 atoms): 26 to 45 s each on one H200.", "r²SCAN+rVV10 relaxation of one of the parted halves, in our DFT code, 2 runs (40 to 62 atoms): 9 to 38 s each on one H200.", "rev-vdW-DF2 relaxation of a bulk crystal, in our DFT code (1 atoms): 10 s on 16 vCPUs (AMD EPYC).", "rev-vdW-DF2 single point, in our DFT code, 3 runs (40 to 102 atoms): 20 to 30 s each on one H200.", "vdW-DF-cx relaxation of a bulk crystal, in our DFT code (1 atoms): 10 s on 16 vCPUs (AMD EPYC).", "vdW-DF-cx single point, in our DFT code, 3 runs (40 to 102 atoms): 15 to 22 s each on one H200.", "r²SCAN transmission in our DFT code, 2 runs (182 atoms): 64 to 78 s each on one H200.", "PBEsol transmission in our DFT code (182 atoms): 77 s on one H200.", "LAK transmission in our DFT code (182 atoms): 94 s on one H200.", "PBEsol+SOC transmission in our DFT code (182 atoms): 331 s on one H200."]}